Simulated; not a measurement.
{"formula": "Mn6Si2B", "space_group": "P-62m", "property": "shifts of the vibrations at Γ with pressure", "method": {"name": "harmonic modes at Γ, from force constants by displacements in r²SCAN, in cells with 2% less and more volume, with the shape and atoms relaxed, in the same magnetic order", "program": "The DFT code, with our own scripts for the modes and their slopes", "known_error": "In our only test on a metal, Sb, the slope was nearly twice the measured one, while in 14 insulators without moments, half of 62 measured slopes, all under 10 cm⁻¹ per GPa, were met within 0.4."}, "notes": ["A Grüneisen parameter is −d ln ν/d ln V, and a slope is that times the frequency over the bulk modulus, both at zero pressure and 0 K.", "In our tests on 20 non-magnetic metals in r²SCAN, 1.5 times the k-points along each axis changed the highest line's Grüneisen parameter by 3% or less in 18, and by 10 and 14% in the other two.", "In our tests, two codes' Grüneisen parameters differed by up to 0.15 for lines above 170 cm⁻¹, and mostly by up to 0.4 for those from 90 to 150, and none under 90 was compared.", "The k-points can move a metal's low modes far: in our tests a denser mesh raised one by half in one metal, and made a large imaginary one real in another.", "The remaining notes are on the crystal's structure and ground state.", "r²SCAN can give a metal moments that are too large, or that the real one lacks, and can choose the wrong order.", "r²SCAN's large moments on Mn made several metals' volumes over 5% too large in our tests."], "caution": "Some of these results are doubtful; see the notes after them.", "structure": {"cell": {"a": 6.371, "c": 3.061}, "sites": [["Mn", "3f", 0.2411, 0, 0], ["Mn", "3g", 0.6031, 0, 0.5], ["Si", "2c", "1/3", "2/3", 0], ["B", "1b", 0, 0, 0.5]], "relaxed_in": "r²SCAN", "starting_structure": "a calculated one from the Alexandria database"}, "values": {"highest_mode_slope_cm-1_per_GPa": 5.8, "highest_mode_gruneisen_parameter": 1.34, "least_gruneisen_parameter_of_modes_from_50_cm-1": 0.86, "modes": [{"frequency_cm-1": 183, "symmetry": "E′", "allowed_in": "Raman and infrared", "gruneisen_parameter": 1.34, "slope_cm-1_per_GPa": 1.8, "kinetic_energy_and_motion": "Mn 84%"}, {"frequency_cm-1": 188, "symmetry": "A2′", "allowed_in": "neither Raman nor infrared", "gruneisen_parameter": 1.83, "slope_cm-1_per_GPa": 2.5, "kinetic_energy_and_motion": "Mn 100%"}, {"frequency_cm-1": 200, "symmetry": "A1′", "allowed_in": "Raman", "gruneisen_parameter": 1.53, "slope_cm-1_per_GPa": 2.2, "kinetic_energy_and_motion": "Mn 100%"}, {"frequency_cm-1": 205, "symmetry": "E″", "allowed_in": "Raman", "gruneisen_parameter": 1.26, "slope_cm-1_per_GPa": 1.9, "kinetic_energy_and_motion": "Mn 100%"}, {"frequency_cm-1": 216, "symmetry": "A2″", "allowed_in": "infrared", "gruneisen_parameter": 0.86, "slope_cm-1_per_GPa": 1.3, "kinetic_energy_and_motion": "Mn 71%, Si 27%"}, {"frequency_cm-1": 217, "symmetry": "E′", "allowed_in": "Raman and infrared", "gruneisen_parameter": 1.52, "slope_cm-1_per_GPa": 2.4, "kinetic_energy_and_motion": "Mn 86%"}, {"frequency_cm-1": 235, "symmetry": "E″", "allowed_in": "Raman", "gruneisen_parameter": 1.48, "slope_cm-1_per_GPa": 2.5, "kinetic_energy_and_motion": "Mn 100%"}, {"frequency_cm-1": 273, "symmetry": "A2′", "allowed_in": "neither Raman nor infrared", "gruneisen_parameter": 1.72, "slope_cm-1_per_GPa": 3.4, "kinetic_energy_and_motion": "Mn 100%"}, {"frequency_cm-1": 277, "symmetry": "A1″", "allowed_in": "neither Raman nor infrared", "gruneisen_parameter": 1.44, "slope_cm-1_per_GPa": 2.9, "kinetic_energy_and_motion": "Si 100%"}, {"frequency_cm-1": 279, "symmetry": "E′", "allowed_in": "Raman and infrared", "gruneisen_parameter": 1.52, "slope_cm-1_per_GPa": 3.1, "kinetic_energy_and_motion": "Mn 87%"}, {"frequency_cm-1": 310, "symmetry": "A1′", "allowed_in": "Raman", "gruneisen_parameter": 1.74, "slope_cm-1_per_GPa": 3.9, "kinetic_energy_and_motion": "Mn 100%"}, {"frequency_cm-1": 320, "symmetry": "A2″", "allowed_in": "infrared", "gruneisen_parameter": 1.64, "slope_cm-1_per_GPa": 3.8, "kinetic_energy_and_motion": "Si 59%, Mn 41%"}, {"frequency_cm-1": 352, "symmetry": "E′", "allowed_in": "Raman and infrared", "gruneisen_parameter": 2.03, "slope_cm-1_per_GPa": 5.2, "kinetic_energy_and_motion": "Si 65%, Mn 19%, B 16%"}, {"frequency_cm-1": 368, "symmetry": "E′", "allowed_in": "Raman and infrared", "gruneisen_parameter": 1.74, "slope_cm-1_per_GPa": 4.6, "kinetic_energy_and_motion": "Si 65%, Mn 20%, B 15%"}, {"frequency_cm-1": 410, "symmetry": "E′", "allowed_in": "Raman and infrared", "gruneisen_parameter": 1.73, "slope_cm-1_per_GPa": 5.2, "kinetic_energy_and_motion": "B 56%, Si 23%, Mn 21%; stretches Mn–B"}, {"frequency_cm-1": 590, "symmetry": "A2″", "allowed_in": "infrared", "gruneisen_parameter": 1.34, "slope_cm-1_per_GPa": 5.8, "kinetic_energy_and_motion": "B 95%; stretches Mn–B"}], "bulk_modulus_GPa": 138, "percent_change_of_axes_for_1_percent_of_volume": {"a": 0.31, "c": 0.38}}, "ground_state": {"method": "r²SCAN", "program": "dft", "energy_above_hull_meV_per_atom": 38, "magnetic_order": "ferromagnetic"}, "notes_on_the_results": {"notes": ["If it's really a metal, free electrons largely hide the infrared lines.", "A separate calculation of its harmonic spectrum, by frozen waves, found no imaginary mode at its own wavevectors."]}, "run_times": {"this_property": ["r²SCAN relaxation in a fixed cell, 5 runs (9 atoms, 1,024 k-points, spin-polarised): from 17 s (1 step) to 26 s (3 steps) on 16 vCPUs (AMD EPYC), summing to 1.9 min.", "r²SCAN finite-difference Γ-point phonons with their ground state, 3 runs (9 atoms, 1,024 k-points, spin-polarised): 5.3 to 16 min each on 16 vCPUs, summing to 32 min.", "Together these used 9.0 vCPU-hours."]}}